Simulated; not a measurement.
{"formula": "PuCdSb2", "space_group": "P4/nmm", "property": "orbital make-up of the electronic states", "method": {"name": "r²SCAN+rVV10, with Löwdin's projections of the states", "program": "our DFT code", "known_error": "In our tests on 61 crystals, our DFT code and VASP agreed within 0.05 eV on a centre and 1 point on a share nine times in ten, but another choice of orbitals often changes a share by 10 to 60% of itself, and typically moves a centre by 0.1 eV, or by 0.3 for an early metal's d and 0.7 for a metal's p."}, "notes": ["Our DFT code projects the states on free atoms' orbitals, made orthogonal by Löwdin's method, and our own script averages over energy, so counts and shares are approximate.", "A shell's centre is the mean energy of the middle 80% of its filled states, over all its element's atoms, and its marks are the means around their 10% and 90% points. Its count includes its share of the bonds, so a formally empty shell has one too.", "In our tests against measurement (in arXiv:1505.05245 and arXiv:2007.11150), r²SCAN put the d states of Zn and Cd 1.6 to 3.2 eV too high.", "Energies are from the Fermi level, and states are counted down to −12 eV, or −17 for Pu 6d, Cd 4d, Sb 5s and Sb 5p. A shell may have gaps between its marks, so its centre is a mean and needn't be a level. Weight in a distant band can pull a mark far out, and the centre too.", "In reality the 5f states of Pu are much changed by spin–orbit coupling and by correlation, which are left out, so their figures are only a rough guide.", "Densities of states are of both spins, and are converged to about 5%, except beside narrow peaks and in dips. Those at the Fermi level are averaged over about 0.1 eV, so beside a steep edge they take in its tail.", "The rest of the states lies in shells that aren't named, such as most elements' outer s, or in no orbital, as between the atoms. Most metals' empty p shells aren't projected on, so their neighbours' counts and shares take in part of that weight.", "The d shell of Pu is wide enough to take in part of the neighbours' states, so its weight in the filled states and at the Fermi level can be too high.", "These states are calculated without spin–orbit coupling, which would split Sb 5p.", "The remaining notes are on the crystal's structure and ground state.", "A partly filled 5f shell has several states in r²SCAN, and a calculation can end in one that is up to 0.1 eV per atom above the lowest, with another gap and another ranking of the magnetic orders. In our tests, r²SCAN's volumes for metals with moments on plutonium ran from 6% too small to 10% too large.", "The ground state's moments on plutonium are the spins alone, without the orbital moments that spin–orbit coupling brings. The real moments on plutonium, and their order, may be quite different, and in many such metals they vanish.", "DFT can miss strong correlation in the 5f bands of plutonium, so the real states at the Fermi level may be quite different.", "r²SCAN+rVV10 can give a metal moments that are too large, or that the real one lacks, and can choose the wrong order."], "caution": "The crystal's structure or ground state is in some doubt; see the notes after the results.", "structure": {"origin_choice": 2, "cell": {"a": 4.417, "c": 10.53}, "sites": [["Pu", "2c", 0.25, 0.25, 0.2699], ["Cd", "2a", 0.75, 0.25, 0], ["Sb", "2b", 0.75, 0.25, 0.5], ["Sb", "2c", 0.25, 0.25, 0.8051]], "relaxed_in": "r²SCAN+rVV10", "starting_structure": "a calculated one from the Alexandria database"}, "values": {"filled_shells": {"Pu 6d": {"electrons_per_atom": 2.6, "centre_eV": null, "lower_mark_eV": null, "upper_mark_eV": -0.9}, "Pu 5f": {"electrons_per_atom": 5.6, "centre_eV": -0.79, "lower_mark_eV": -1.5, "upper_mark_eV": -0.2}, "Cd 4d": {"electrons_per_atom": 10.0, "centre_eV": -9.92, "lower_mark_eV": -10.6, "upper_mark_eV": -9.4}, "Sb 5s": {"electrons_per_atom": 1.5, "centre_eV": -9.66, "lower_mark_eV": -11.3, "upper_mark_eV": -5.3}, "Sb 5p": {"electrons_per_atom": 3.4, "centre_eV": -3.17, "lower_mark_eV": -6.3, "upper_mark_eV": -1.3}}, "states_at_the_fermi_level_per_eV_per_atom": 0.57, "mean_states_per_eV_per_atom_in_ranges_from_the_fermi_level": {"−1.5 to 0 eV": 1.11, "−0.3 to 0 eV": 0.91, "0 to 0.3 eV": 0.61, "0 to 1.5 eV": 0.74}, "shares_at_the_fermi_level_percent": {"Pu 5f": 74, "Sb 5p": 11, "Pu 6d": 9, "Sb 5s": 1, "the rest": 5}, "states_at_the_fermi_level_per_eV_per_atom_of_its_element": {"Pu 6d": 0.21, "Pu 5f": 1.68, "Cd 4d": 0.005, "Sb 5s": 0.013, "Sb 5p": 0.12}}, "ground_state": {"method": "r²SCAN+rVV10", "program": "our DFT code", "energy_above_hull_meV_per_atom": 0, "magnetic_order": "antiferromagnetic"}, "notes_on_the_results": {"notes": ["Part of Pu 6d lies far down, among the s bands, which pull its lower mark down to −10.1 eV, and can pull its centre too, which comes out at −3.95 eV, so neither is given as a value.", "Within 1.5 eV of the Fermi level the density of states, per eV and atom and averaged over about 0.1 eV, is highest (2.18) at −1.10 eV. It stays above half of that from −1.23 to −0.88 eV. Within 1.5 eV of the Fermi level it is lowest (0.54) at +0.05 eV.", "The remaining notes are on the crystal's structure and ground state.", "Spin–orbit coupling takes the ground state's density of states at the Fermi level from 0.57 to 1.00 per eV per atom. So large a change may come from a sharp peak, and is then unreliable."]}, "run_times": {"this_property": ["Our DFT code, r²SCAN+rVV10 single point with density of states (16 atoms, 192 k-points, 900-point k-mesh for the density of states, spin-polarised): 2.3 min on 16 vCPUs (Intel Xeon)."]}}